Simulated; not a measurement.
{"formula": "Tl4Pd3Cl10", "space_group": "I-42d", "property": "electric field gradients and quadrupole couplings", "method": {"name": "r²SCAN+rVV10", "program": "dft", "known_error": "In our tests on 74 crystals, 83 quadrupole couplings of various elements lay typically 10% from the measured ones, and within 25% four times in five, though small ones can be far off."}, "notes": ["The gradients are for atoms at rest. Vzz is the tensor's principal value of largest size. A coupling is the size of eQVzz/h, for the isotope's tabulated quadrupole moment Q (Stone, IAEA, INDC(NDS)-0833, 2021). A site's number counts its element's sites in the structure's order.", "Spin–orbit coupling is left out, which can move the gradients at and beside Tl. In our tests it moved some heavy elements' by next to nothing, and Bi's in Bi₂Se₃ by over half.", "We haven't compared a gradient at Tl1, Tl2 and Tl3 with measurement, so the known error doesn't cover it.", "The remaining notes are on the crystal's structure and ground state.", "In our tests on compounds of Rh, Ir, Pd, Pt or Au with oxygen or a halogen, the gap in r²SCAN+rVV10 was typically 30 to 50% narrower than HSE06's, which may itself be too wide."], "caution": "Some of these results are doubtful; see the notes after them.", "structure": {"cell": {"a": 15.773, "c": 13.927}, "sites": [["Tl", "8c", 0, 0, 0.1333], ["Tl", "8d", 0.2436, 0.25, 0.125], ["Tl", "16e", 0.0452, 0.2441, 0.3568], ["Pd", "8d", 0.8981, 0.25, 0.125], ["Pd", "16e", 0.0146, 0.109, 0.6143], ["Cl", "8d", 0.0443, 0.25, 0.125], ["Cl", "8d", 0.7516, 0.25, 0.125], ["Cl", "16e", 0.082, 0.6369, 0.5153], ["Cl", "16e", 0.0932, 0.621, 0.7503], ["Cl", "16e", 0.1024, 0.6487, 0.2456], ["Cl", "16e", 0.1113, 0.6199, 0.9781]], "relaxed_in": "r²SCAN+rVV10", "starting_structure": "a measured one from the Crystallography Open Database"}, "values": {"sites": {"Tl1": {"Vzz_1e21_V_per_m2": 2.29, "asymmetry": 0.73}, "Tl2": {"Vzz_1e21_V_per_m2": 6.83, "asymmetry": 0.9}, "Tl3": {"Vzz_1e21_V_per_m2": -2.24, "asymmetry": 0.52}, "Pd1": {"Vzz_1e21_V_per_m2": null}, "Pd2": {"Vzz_1e21_V_per_m2": null}, "Cl1": {"Vzz_1e21_V_per_m2": 18.7, "asymmetry": 0.35, "Vzz_axis": "at right angles to c (towards a neighbouring Pd)", "isotope": "35Cl", "quadrupole_coupling_size_MHz": 37.0, "highest_NQR_line_MHz": 18.9}, "Cl2": {"Vzz_1e21_V_per_m2": 16.9, "asymmetry": 0.07, "Vzz_axis": "at right angles to c (towards a neighbouring Pd)", "isotope": "35Cl", "quadrupole_coupling_size_MHz": 33.3, "highest_NQR_line_MHz": 16.7}, "Cl3": {"Vzz_1e21_V_per_m2": 17.9, "asymmetry": 0.05, "Vzz_axis": "towards a neighbouring Pd", "isotope": "35Cl", "quadrupole_coupling_size_MHz": 35.4, "highest_NQR_line_MHz": 17.7}, "Cl4": {"Vzz_1e21_V_per_m2": -15.5, "asymmetry": 0.99, "isotope": "35Cl", "quadrupole_coupling_size_MHz": 30.6, "highest_NQR_line_MHz": 17.6}, "Cl5": {"Vzz_1e21_V_per_m2": 16.2, "asymmetry": 0.2, "Vzz_axis": "towards a neighbouring Pd", "isotope": "35Cl", "quadrupole_coupling_size_MHz": 31.9, "highest_NQR_line_MHz": 16.1}, "Cl6": {"Vzz_1e21_V_per_m2": 20.0, "asymmetry": 0.15, "Vzz_axis": "towards a neighbouring Pd", "isotope": "35Cl", "quadrupole_coupling_size_MHz": 39.5, "highest_NQR_line_MHz": 19.8}}}, "ground_state": {"method": "r²SCAN+rVV10", "program": "dft", "energy_above_hull_meV_per_atom": 1, "magnetic_order": "none"}, "notes_on_the_results": {"notes": ["In 10²¹ V/m², Vzz comes out as −16.4 (asymmetry 0.04) at Pd1 and −16.8 (asymmetry 0.07) at Pd2. That isn't given as a value, since it's what is left of large parts that cancel, on which our codes have disagreed.", "By Löwdin's projections, Cl1's p orbital along the axis of Vzz holds 1.61 electrons, and the two across it 1.90 each on average; Cl3's p orbital along the axis of Vzz holds 1.61 electrons, and the two across it 1.88 each on average; Cl6's p orbital along the axis of Vzz holds 1.59 electrons, and the two across it 1.88 each on average. These counts move charge from anions to cations, so they compare only between sites with like neighbours, and to about 0.03 electron. In our tests such counts followed large changes of a gradient, but not always those of about 10%.", "Where the asymmetry is near 1, Vzz's sign and axis say little."]}, "run_times": {"this_property": ["r²SCAN+rVV10 single point with electric field gradients (68 atoms, 3×3×3 k-mesh): 77 s on 16 vCPUs (Intel Xeon).", "r²SCAN+rVV10 single point (68 atoms, 3×3×3 k-mesh): 62 s on 16 vCPUs (AMD EPYC).", "Together these used 37 vCPU-minutes."]}}